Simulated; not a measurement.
{"series": "Mo(CO)* → Mo* + CO*, on the clean faces of conductors", "what_changes": "the face", "about": "These values are gathered from the members' own records, and the series may have further members that aren't given here. A pair of members is compared in the methods that have both. The methods disagree on it if two put it in opposite orders, each by more than any stated margin, and it's otherwise too close to tell if one is within that margin. Signs are counted likewise. A percentage is null where the mean size is within the margin. Agreement between methods doesn't show that they're right.", "quantities": [{"quantity": "the reaction's energy, in eV", "methods_and_checks": ["Plane-wave PAW DFT. rev-vdW-DF2 made the structures and vibrations, from starts that learned potentials proposed, and r²SCAN+rVV10, optB88-vdW and RPBE are single points on those structures. optB88-vdW is close kin to rev-vdW-DF2, so their agreement shows little, and RPBE has no dispersion, so it binds large fragments too weakly. A star marks what is adsorbed. Each fragment is alone in its cell on a clean face, where a film that grows is crowded and rough. Energies are electronic, with no zero-point energy unless they say so. Against 9 binding energies of H, O and small molecules on Ru, Rh and Ir, derived from measurements, the mean absolute error was 0.33 eV (29% of the mean size) in rev-vdW-DF2, 0.49 (43%) in r²SCAN+rVV10, 0.33 (29%) in optB88-vdW and 0.29 (25%) in RPBE. In rev-vdW-DF2, all of them were too strong. RPBE's error is mostly that of NH₃ and two alkanes, which it binds too weakly or not at all. In rev-vdW-DF2, 7 differences between them of over 0.2 eV (0.61 on average) were 25% off, and 100% had the right sign. So rev-vdW-DF2 missed our pass mark (0.2 eV and 25%, with differences under 50% off and 85% right in sign). Trends between faces are barely tested. No measured case had a halogen, a precursor or a large ligand, or was on Mo or a compound. In all 26 whole reactions that were checked against tabulated enthalpies (of metal halides, carbonyls and RuO₄), all four methods put the way from the gaseous precursor to the film too far uphill, by a mean 1.6 to 1.9 eV a molecule (47% to 57% of the mean size). Their spread doesn't show this error, and how it's shared among the steps is unknown."], "members": [{"member": "Mo(110)", "rev-vdW-DF2": 0.2, "r²SCAN+rVV10": 0.17, "optB88-vdW": 0.16, "RPBE": 0.12}, {"member": "Mo(111)", "rev-vdW-DF2": -0.26, "r²SCAN+rVV10": -0.15, "optB88-vdW": -0.23, "RPBE": -0.24}, {"member": "Mo(321)", "rev-vdW-DF2": 0.22, "r²SCAN+rVV10": 0.35, "optB88-vdW": 0.16, "RPBE": 0.07}, {"member": "Mo₃Si(110)", "rev-vdW-DF2": 0.11, "r²SCAN+rVV10": 0.14, "optB88-vdW": 0.13, "RPBE": 0.18}, {"member": "Mo₅Si₃(110)", "rev-vdW-DF2": 0.81, "r²SCAN+rVV10": 0.87, "optB88-vdW": 0.74, "RPBE": 0.61}, {"member": "hexagonal MoSi₂(10-11)", "rev-vdW-DF2": 0.24, "r²SCAN+rVV10": 0.45, "optB88-vdW": 0.2, "RPBE": 0.43}, {"member": "tetragonal MoSi₂(110)", "rev-vdW-DF2": -0.06, "r²SCAN+rVV10": 0.02, "optB88-vdW": -0.04, "RPBE": -0.2}, {"member": "tetragonal MoSi₂(112)", "rev-vdW-DF2": 1.21, "r²SCAN+rVV10": 1.37, "optB88-vdW": 1.21, "RPBE": 1.33}, {"member": "β-Mo₂N(001)", "rev-vdW-DF2": 0.06, "r²SCAN+rVV10": 0.3, "optB88-vdW": 0.16, "RPBE": 0.17}], "agreement": {"margin": 0.05, "all methods but RPBE": {"on_each_member's_sign": {"agree": 8, "disagree": 0, "too_close_to_tell": 1}, "on_each_pair's_order": {"agree": 27, "disagree": 1, "too_close_to_tell": 8}}, "all methods": {"on_each_member's_sign": {"agree": 8, "disagree": 0, "too_close_to_tell": 1}, "on_each_pair's_order": {"agree": 26, "disagree": 4, "too_close_to_tell": 6}}, "r²SCAN+rVV10 against rev-vdW-DF2": {"on_each_member's_sign": {"agree": 8, "disagree": 0, "too_close_to_tell": 1}, "on_each_pair's_order": {"agree": 29, "disagree": 1, "too_close_to_tell": 6}, "mean_difference": 0.11, "mean_absolute_difference_as_percent_of_the_mean_size": 33.1, "mean_absolute_difference_in_changes_between_members_as_percent_of_their_mean_size": 20.9}, "optB88-vdW against rev-vdW-DF2": {"on_each_member's_sign": {"agree": 8, "disagree": 0, "too_close_to_tell": 1}, "on_each_pair's_order": {"agree": 27, "disagree": 0, "too_close_to_tell": 9}, "mean_difference": -0.00444, "mean_absolute_difference_as_percent_of_the_mean_size": 12.0, "mean_absolute_difference_in_changes_between_members_as_percent_of_their_mean_size": 12.6}, "RPBE against rev-vdW-DF2": {"on_each_member's_sign": {"agree": 9, "disagree": 0}, "on_each_pair's_order": {"agree": 27, "disagree": 3, "too_close_to_tell": 6}, "mean_difference": -0.00667, "mean_absolute_difference_as_percent_of_the_mean_size": 34.1, "mean_absolute_difference_in_changes_between_members_as_percent_of_their_mean_size": 33.7}}}, {"quantity": "the barrier, as the rise from the reactants to the highest of them, the top and the products, in eV", "methods_and_checks": ["Plane-wave PAW DFT. rev-vdW-DF2 made the structures and vibrations, from starts that learned potentials proposed, and r²SCAN+rVV10, optB88-vdW and RPBE are single points on those structures. optB88-vdW is close kin to rev-vdW-DF2, so their agreement shows little, and RPBE has no dispersion, so it binds large fragments too weakly. A star marks what is adsorbed. Each fragment is alone in its cell on a clean face, where a film that grows is crowded and rough. Energies are electronic, with no zero-point energy unless they say so. Against 15 barriers of small molecules on Ru, Rh, Ir and NiAl, derived from measurements (three are those of functionals that match molecular beams, one of them RPBE), the mean absolute error was 0.41 eV (46% of the mean size) in rev-vdW-DF2, 0.50 (55%) in r²SCAN+rVV10, 0.35 (39%) in optB88-vdW and 0.16 (18%) in RPBE. On average rev-vdW-DF2 put the 7 from the gas 0.56 eV (77%) too low, the 5 splittings on the surface 0.29 eV (31%) too low and the 3 recombinations 0.28 eV (22%) too high. In rev-vdW-DF2, 29 differences between them of over 0.2 eV (0.87 on average) were 58% off, and 86% had the right sign. So rev-vdW-DF2 missed our pass mark (0.2 eV and 25%, with differences under 50% off and 85% right in sign). RPBE met it. Trends between faces are barely tested. No measured case had a halogen, a precursor or a large ligand, or was on Mo or a silicide. In all 26 whole reactions that were checked against tabulated enthalpies (of metal halides, carbonyls and RuO₄), all four methods put the way from the gaseous precursor to the film too far uphill, by a mean 1.6 to 1.9 eV a molecule (47% to 57% of the mean size). Their spread doesn't show this error, and how it's shared among the steps is unknown."], "members": [{"member": "Mo(110)", "rev-vdW-DF2": 0.2, "r²SCAN+rVV10": 0.2, "optB88-vdW": 0.16, "RPBE": 0.12}, {"member": "Mo(111)", "rev-vdW-DF2": 0.13, "r²SCAN+rVV10": 0.2, "optB88-vdW": 0.13, "RPBE": 0.17}, {"member": "Mo(321)", "rev-vdW-DF2": 0.49, "r²SCAN+rVV10": 0.66, "optB88-vdW": 0.35, "RPBE": 0.07}, {"member": "Mo₃Si(110)", "rev-vdW-DF2": 0.35, "r²SCAN+rVV10": 0.35, "optB88-vdW": 0.4, "RPBE": 0.57}, {"member": "Mo₅Si₃(110)", "r²SCAN+rVV10": 1.61, "optB88-vdW": 1.3, "RPBE": 1.33}, {"member": "hexagonal MoSi₂(10-11)", "rev-vdW-DF2": 1.29, "r²SCAN+rVV10": 1.3, "optB88-vdW": 1.29, "RPBE": 1.36}, {"member": "tetragonal MoSi₂(110)", "rev-vdW-DF2": 0.05, "r²SCAN+rVV10": 0.05, "optB88-vdW": 0.07, "RPBE": 0.0}, {"member": "tetragonal MoSi₂(112)", "rev-vdW-DF2": 1.21, "r²SCAN+rVV10": 1.37, "optB88-vdW": 1.21, "RPBE": 1.35}, {"member": "β-Mo₂N(001)", "rev-vdW-DF2": 0.26, "r²SCAN+rVV10": 0.42, "optB88-vdW": 0.28, "RPBE": 0.21}]}]}